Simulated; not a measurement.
{"formula": "RbAg2HfF8", "space_group": "C2/m", "property": "relaxed structure and formation energy", "method": {"name": "r²SCAN", "program": "dft", "known_error": "On oxides and halides in our tests, it missed measured formation enthalpies by 0.07 eV per atom and volumes by 1% on average. Its competing phases and elements may have used any of our builds. Put on one zero, their energies agreed within 0.13 meV per atom in nine of ten, but about one magnetic run in fifty ended in another state."}, "notes": ["A learned potential took the relaxation's first steps, and DFT finished it. No distortion of lower symmetry was looked for, except any that an order of spins or orbitals brings, so the crystal may be unstable against one.", "The values with spin–orbit coupling rest on a further run, with no atom moved and the spins started along c. All the others leave it out.", "The hull is built from a list of measured and predicted phases of these elements, in the same method. Most of those were relaxed by a learned potential and then loosely by DFT, which in a few left the potential's cell as it was.", "In our tests the cohesive energies of 22 transition metals missed by 0.4 eV per atom on average, and a compound carries its elements' errors in proportion.", "A label such as F1 counts that element's sites, in the structure's order.", "The formation energy is relative to bcc Rb, fcc Ag, hcp Hf and F₂ molecules.", "Our list of phases has no other structure of this formula, so none was compared.", "r²SCAN can choose the wrong magnetic order, or give one to a crystal that really has none."], "caution": "Some of these results are doubtful; see the notes after them.", "values": {"formation_energy_eV_per_atom": -2.687, "energy_above_hull_meV_per_atom": 92, "cohesive_energy_eV_per_atom": 4.34, "band_gap_eV": 0.35, "gap_is_direct": true, "least_direct_gap_eV": 0.35, "density_g_per_cm3": 4.75, "volume_Å3_per_atom": 18.42, "magnetic_order": "ferromagnetic", "kind_of_order_is_decided_in_this_method": false, "net_moment_μB_per_formula_unit": 1.0, "formation_energy_with_spin_orbit_eV_per_atom": -2.686, "band_gap_with_spin_orbit_eV": 0.34, "dimensions_of_bonding": 3, "is_polar": false, "nearest_neighbours_Å": {"Hf–F": 2.0, "Ag–F": 2.13, "Rb–F": 2.72}, "neighbours": {"Rb": "6 F (2 at 2.72 and 4 at 2.88 Å)", "Ag": "5 F at 2.13 to 2.38 Å", "Hf": "6 F (4 at 2.00 and 2 at 2.02 Å) [HfF₆ octahedron]", "F1": "1 Hf at 2.02 Å and 1 Ag at 2.21 Å (Hf–F–Ag 130°)", "F2": "2 Ag at 2.13 and 2.25 Å (108° apart) and 1 Rb at 2.72 Å", "F3": "1 Hf at 2.00 Å, 1 Ag at 2.38 Å (Hf–F–Ag 149°) and 1 Rb at 2.88 Å"}, "shortest_distances_of_other_pairs_Å": {"Ag–Ag": 3.54, "Ag–Hf": 3.82, "Rb–Hf": 3.96, "Rb–Ag": 3.99}, "lowest_mixture_of_other_formulas": [{"formula": "RbHfF5", "space_group": "Cmce", "share_of_atoms": 0.583, "formation_energy_eV_per_atom": -3.859, "structure_is_from": "the Materials Project"}, {"formula": "Ag3F4", "space_group": "I-42d", "share_of_atoms": 0.292, "formation_energy_eV_per_atom": -1.241, "structure_is_by_analogy": true}, {"formula": "AgF2", "space_group": "Pbca", "share_of_atoms": 0.125, "formation_energy_eV_per_atom": -1.328, "structure_is_from": "the Materials Project"}], "energy_above_that_mixture_meV_per_atom": 92}, "structure": {"cell": {"a": 8.007, "b": 7.141, "c": 7.928, "beta": 102.74}, "sites": [["Rb", "2a", 0, 0, 0], ["Ag", "4i", 0.4587, 0, 0.771], ["Hf", "2c", 0, 0, 0.5], ["F", "4i", 0.2566, 0, 0.5307], ["F", "4i", 0.3399, 0, 0.0036], ["F", "8j", 0.0217, 0.193, 0.6861]], "relaxed_in": "r²SCAN", "before_relaxation": {"source": "a calculated one from the Alexandria database", "space_group": "C2/m", "cell": {"a": 8.227, "b": 7.108, "c": 8.144, "beta": 103.48}, "sites": [["Rb", "2a", 0, 0, 0], ["Ag", "4i", 0.4551, 0, 0.7743], ["Hf", "2c", 0, 0, 0.5], ["F", "4i", 0.2514, 0, 0.5386], ["F", "4i", 0.3398, 0, 0.0046], ["F", "8j", 0.0175, 0.1932, 0.6828]]}}, "notes_on_the_results": {"notes": ["Through its 5 F, Ag shares an edge with 1 Ag, and corners with 3 Hf. Through its 6 F, Hf shares corners with 6 Ag. That count leaves out Rb.", "The magnetic order is undecided, since the lowest states are too close to rank with confidence.", "The band gap is direct, at the zone-boundary point k = (1, 0, 0). Both edges of the gap belong to the minority spin. Here k is in the reciprocal axes of the conventional cell.", "In r²SCAN, a gap as narrow as this crystal's is often half the real one, or less."]}, "run_times": {"relaxation_and_ground_state": ["The learned potential PET-MAD, first guess at the structure, which DFT may not use (12 atoms): 8 s on 4 vCPUs (AMD EPYC).", "r²SCAN single point, 8 runs (12 atoms): from 15 s (96 k-points, light settings) to 73 s (96 k-points, spin-polarised, light settings) on 4 vCPUs (Intel Xeon), summing to 3.7 min.", "r²SCAN single point, 14 runs (spin-polarised): from 7 s (12 atoms, 192 k-points) to 51 s (24 atoms, 96 k-points) on 16 vCPUs, summing to 4.4 min.", "r²SCAN relaxation (12 atoms, 96 k-points, spin-polarised, 7 steps): 19 s on 16 vCPUs (Intel Xeon).", "r²SCAN single point with band energies, 3 runs (12 atoms, 192 k-points, spin-polarised): from 8 s (bands at 9 k-points) to 21 s (bands at 203 k-points) on 16 vCPUs, summing to 49 s.", "r²SCAN single point with band energies (12 atoms, 60 k-points, bands at 15 k-points, spin-polarised): 28 s on 4 vCPUs (Intel Xeon).", "r²SCAN+SOC single point with band energies (12 atoms, 60 k-points, bands at 15 k-points): 22 s on 16 vCPUs (Intel Xeon).", "Together these used 1.9 vCPU-hours."]}}